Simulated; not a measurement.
{"formula": "Ta6S", "space_group": "C2/c", "property": "plasma frequency and Fermi velocity", "method": {"name": "r²SCAN", "program": "The DFT code and BoltzTraP2 26.3.1", "known_error": "In our tests on 28 metals, its plasma frequencies missed the measured ones by 13% in the median and were mostly too high, most of all in the magnets Fe and FeSn, at 1.7 and 2.6 times the measured."}, "notes": ["BoltzTraP2 interpolated the bands from 2482 irreducible k-points. The sums over the Fermi surface are at 300 K, without spin–orbit coupling. The plasma frequency is Drude's, unscreened. All electrons are taken to have one mean free path λ, which isn't calculated. Correlations that make electrons heavier are left out."], "structure": {"cell": {"a": 14.2, "b": 5.275, "c": 14.835, "beta": 118.08}, "sites": [["Ta", "8f", 0.0363, 0.1476, 0.1742], ["Ta", "8f", 0.0631, 0.3369, 0.5943], ["Ta", "8f", 0.106, 0.319, 0.8174], ["Ta", "8f", 0.1609, 0.1595, 0.0459], ["Ta", "8f", 0.2111, 0.1478, 0.3969], ["Ta", "8f", 0.2477, 0.4076, 0.2518], ["S", "8f", 0.1089, 0.4138, 0.4565]], "relaxed_in": "r²SCAN", "starting_structure": "a measured one from the Crystallography Open Database"}, "values": {"plasma_frequency_eV": 1.48, "rms_fermi_velocity_1e5_m_per_s": 1.6, "resistivity_times_mean_free_path_1e-16_ohm_m2": 38.8, "lowest_plasma_frequency_eV": 1.35, "highest_plasma_frequency_eV": 1.59, "resistivity_times_mean_free_path_along_best_axis_1e-16_ohm_m2": 35.6, "resistivity_times_mean_free_path_along_worst_axis_1e-16_ohm_m2": 44.3}, "ground_state": {"method": "r²SCAN", "program": "dft", "energy_above_hull_meV_per_atom": 0, "magnetic_order": "none"}, "notes_on_the_results": {"notes": ["The plasma frequency is 1.59 eV at 13° from the normal to the bc plane, 1.50 along b and 1.35 at 13° from c, with a root mean square of 1.48. On their own k-mesh, these sums have 0.57 states per eV and atom at the Fermi level.", "The resistivity times λ is 35.6 × 10⁻¹⁶ Ω m² at 11° from the normal to the bc plane, 37.6 along b and 44.3 at 11° from c, with a harmonic mean of 38.8."]}, "run_times": {"this_property": ["r²SCAN single point with band energies, 13 runs (28 atoms, 120 k-points): from 38 s (bands at 58 k-points) to 2.8 min (bands at 620 k-points) on 16 vCPUs (AMD EPYC), summing to 21 min.", "BoltzTraP2, band interpolation and Boltzmann transport, 5 runs (28 atoms, 11 bands): from 2 s (58 irreducible k-points) to 26 s (2,482 irreducible k-points) on 4 vCPUs (Intel Xeon), summing to 38 s.", "Together these used 5.6 vCPU-hours."]}}